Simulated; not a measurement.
{"formula": "SmCu3Mn4O12", "space_group": "Im-3", "property": "magnetic ground state among collinear orders", "method": {"name": "r²SCAN+U (U = 3 eV on Cu and 1.7 eV on Mn)", "program": "our DFT code", "known_error": "On oxides and halides with a U in our tests, it told rightly whether a magnet has a net moment or is an antiferromagnet in 158 of 184, missed measured ordered moments by 0.3 μB on average, and gave an order to 10 of 11 that really have none. Its competing phases and elements may have used one too. Put on one zero, their energies agreed within 0.13 meV per atom in nine of ten, but about one magnetic run in fifty ended in another state."}, "notes": ["The moments are spins alone, and a site's is that within a sphere whose radius is about 0.4 of its atom's shortest bond.", "The polarisation is averaged over about 0.1 eV.", "Sm is calculated as trivalent, with its 4f electrons held in the core, so their moment and levels are left out. Its PAW file is pslibrary's, regenerated with an added f projector that was set by agreement with VASP."], "caution": "Some of these results are doubtful; see the notes after them.", "structure": {"cell": {"a": 7.281}, "sites": [["Sm", "2a", 0, 0, 0], ["Cu", "6b", 0, 0.5, 0.5], ["Mn", "8c", 0.25, 0.25, 0.25], ["O", "24g", 0, 0.1796, 0.2989]], "relaxed_in": "r²SCAN+U (U = 3 eV on Cu and 1.7 eV on Mn)", "starting_structure": "a calculated one from the Materials Project"}, "values": {"magnetic_order_without_4f_moments": "ferrimagnetic", "kind_of_order_is_decided_in_this_method": true, "net_moment_without_4f_moments_μB_per_formula_unit": 10.0, "magnetisation_without_4f_moments_T": 0.6, "site_moments_without_4f_moments_μB": {"Cu": -0.67, "Mn": 2.88, "O": -0.09}, "spin_polarisation_at_fermi_level_percent_without_4f_moments": 100, "whole_band_gap_of_the_insulating_spin_eV": 2.45, "list_of_orders": [{"order": "the ground state's order (spins opposed in all of the Cu–Mn pairs at 3.16 Å and none of the Mn–Mn pairs at 3.65 Å)", "energy_meV_per_magnetic_atom": -46}, {"order": "spins opposed in 2/3 of the Cu–Mn pairs at 3.16 Å and none of the Mn–Mn pairs at 3.65 Å", "energy_meV_per_magnetic_atom": -30}, {"order": "spins opposed in 1/3 of the Cu–Mn pairs at 3.16 Å and none of the Mn–Mn pairs at 3.65 Å", "energy_meV_per_magnetic_atom": -14.8}, {"order": "parallel spins", "energy_meV_per_magnetic_atom": 0}, {"order": "spins opposed in half of the Cu–Mn pairs at 3.16 Å and all of the Mn–Mn pairs at 3.65 Å", "energy_meV_per_magnetic_atom": 57}]}, "ground_state": {"method": "r²SCAN+U", "program": "our DFT code", "energy_above_hull_meV_per_atom": 0}, "notes_on_the_results": {"notes": ["By their coarse meshes of k-points, the list's energies can be several meV off.", "Spins are opposed in all of the Cu–Mn pairs at 3.15 Å and in none of the Cu–Cu pairs at 3.64 Å. The pairs that O bridges at over 140° are Mn–O–Mn at 3.64 Å (142°), all parallel.", "This is the lowest state found from 15 collinear starts. The list's distances and energies, per Cu or Mn atom, are from rougher runs with fewer k-points, on the structure relaxed from parallel spins. With the two compared states relaxed and with the full k-points, this state lies 48 meV per Cu or Mn atom below parallel spins. The list leaves out further states, from −10.7 up.", "The electrons with a U may settle in several states, and this is the lowest that a search found in this cell.", "The ground state's Fermi level lies about 0.6 eV above a gap of about 0.3 eV, with 1 electron between them for every 20 atoms. It is a half-metal, with its gap in the minority spin.", "The crystal comes out as a metal with its U, which suits insulators: a U favours moments, and an order of charges or orbitals that would open a gap can be missed."]}}